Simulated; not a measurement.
{"formula": "Hf2RuPt", "space_group": "Cmcm", "property": "orbital make-up of the electronic states", "method": {"name": "r²SCAN, with Löwdin's projections of the states", "program": "our DFT code", "known_error": "In our tests on 61 crystals, our DFT code and VASP agreed within 0.05 eV on a centre and 1 point on a share nine times in ten, but another choice of orbitals often changes a share by 10 to 60% of itself, and typically moves a centre by 0.1 eV, or by 0.3 for an early metal's d and 0.7 for a metal's p."}, "notes": ["Our DFT code projects the states on free atoms' orbitals, made orthogonal by Löwdin's method, and our own script averages over energy, so counts and shares are approximate.", "A shell's centre is the mean energy of the middle 80% of its filled states, over all its element's atoms, and its marks are the means around their 10% and 90% points. Its count includes its share of the bonds, so a formally empty shell has one too.", "Energies are from the Fermi level, and states are counted down to −12 eV, or −17 for Hf 5d. A shell may have gaps between its marks, so its centre is a mean and needn't be a level. Weight in a distant band can pull a mark far out, and the centre too.", "Densities of states are of both spins, and are converged to about 5%, except beside narrow peaks and in dips. Those at the Fermi level are averaged over about 0.1 eV, so beside a steep edge they take in its tail.", "The rest of the states lies in shells that aren't named, such as most elements' outer s, or in no orbital, as between the atoms. Most metals' empty p shells aren't projected on, so their neighbours' counts and shares take in part of that weight.", "These states are calculated without spin–orbit coupling, which would split Hf 5d and Pt 5d."], "values": {"filled_shells": {"Hf 5d": {"electrons_per_atom": 2.9, "centre_eV": -3.04, "lower_mark_eV": -5.4, "upper_mark_eV": -0.7}, "Ru 4d": {"electrons_per_atom": 7.4, "centre_eV": -2.56, "lower_mark_eV": -4.4, "upper_mark_eV": -1.3}, "Pt 5d": {"electrons_per_atom": 8.8, "centre_eV": -4.47, "lower_mark_eV": -5.5, "upper_mark_eV": -2.7}}, "states_at_the_fermi_level_per_eV_per_atom": 0.28, "mean_states_per_eV_per_atom_in_ranges_from_the_fermi_level": {"−1.5 to 0 eV": 0.58, "−0.3 to 0 eV": 0.37, "0 to 0.3 eV": 0.27, "0 to 1.5 eV": 0.64}, "shares_at_the_fermi_level_percent": {"Hf 5d": 42, "Ru 4d": 15, "Pt 5d": 8, "the rest": 35}, "states_at_the_fermi_level_per_eV_per_atom_of_its_element": {"Hf 5d": 0.24, "Ru 4d": 0.17, "Pt 5d": 0.087}}, "structure": {"cell": {"a": 3.298, "b": 19.64, "c": 4.418}, "sites": [["Hf", "4c", 0, 0.0573, 0.25], ["Hf", "4c", 0, 0.8091, 0.25], ["Ru", "4c", 0, 0.4404, 0.25], ["Pt", "4c", 0, 0.6689, 0.25]], "relaxed_in": "r²SCAN", "starting_structure": "a calculated one from the Alexandria database"}, "ground_state": {"method": "r²SCAN", "program": "our DFT code", "energy_above_hull_meV_per_atom": 52, "magnetic_order": "none"}, "notes_on_the_results": {"notes": ["Within 1.5 eV of the Fermi level the density of states, per eV and atom and averaged over about 0.1 eV, is highest (1.32) at the upper end of that range. Within 1.5 eV of the Fermi level it is lowest (0.24) at +0.10 eV."]}, "run_times": {"this_property": ["Our DFT code, r²SCAN single point with density of states (8 atoms, 968 k-points, 6,000-point k-mesh for the density of states): 63 s on 16 vCPUs (AMD EPYC)."]}}